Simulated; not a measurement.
{"material": "amorphous SiO₂/largely crystalline HfO₂ with an oxide layer of 50% La and 50% Na, at 10.9×10¹⁴ cations/cm²", "family": "thinner and thicker dipole layers between amorphous silica and largely crystalline hafnia", "design": {"dopant": "Na", "codopant": "La", "share": 50, "cations": 12}, "added_cations_1e14_per_cm2": {"La": 5.44, "Na": 5.44}, "method": "Learned potentials made this structure. NEP89 quenched the two films, and PET-MAD relaxed them, and then, with every mass set to 25 u, melted the middle of the stack at 5000 K, held it at 3200 K for 4.5 ps, cooled it to 1400 K in 9 ps and then to 100 K, and relaxed it. r²SCAN at 500 eV (PAW, Γ point, dipole correction) then relaxed it for up to 12 steps, towards 0.12 eV/Å. Atoms tagged 0 stayed where the potentials put them, and those tagged 2 moved as one body. The undoped stacks' and crystalline oxides' values were calculated beforehand in the DFT code, with the same PAW files. A threshold shift is the vacuum step of a blank, which is the same stack with a layer of HfO₂, less this stack's. The blank's layer has as many cations as this one. What HSE06 adds to the blank is taken from a blank with eight. No cell was tested for whether bonds still join the silica to the hafnia.", "check_against_measurements": "At this dose the method failed its check. With La, Al and Y, mean shifts from the blank were 0.37 V off, where predicting no shift gives 0.29, though the three came out in the measured order. From the stack with no layer, which wasn't the check's zero, they were 0.20 V off. The measured values were interpolated or scaled from other doses, and the other elements and quantities are unchecked at this one. Measured with La alone, in other stacks: −55 mV for each 10¹⁴/cm² (Suarez-Segovia et al., IEEE Electron Device Letters), and −0.35 V from a cap of unknown dose (Sato et al., VLSI Symposium 2008). No measured shift was compared for Na.", "limits": "There is no silicon channel, gate metal or fixed charge, and the layer was put at the interface by hand. The potentials have no explicit long-range electrostatics. PET-MAD's energies favour large dipoles more than r²SCAN's do, so it probably exaggerates differences between layers. The slab's free faces can set its gap. The melt's height is fixed by an assumed volume for each oxide, which the added thickness mostly repeats.", "note": "This is one small glass. Its step scatters from glass to glass by 0.6 to 1.2 V, depending on the layer, so only the mean of many is a prediction. A state's shares are as the DFT code divides it among the atoms, and another division would give other shares.", "zero_of_the_shifts": "The blank only adds HfO₂ to HfO₂, which should shift nothing, yet its vacuum step lies 0.41 ± 0.05 V from that of the stack with no layer, for an unknown cause. So the zero of these shifts is unsure by about that much, and those from the blank were mostly more negative than the measured ones.", "threshold_shift_of_all_cells_V": {"mean": -1.613, "standard_error": 0.081, "cells": 126, "mean_from_the_stack_with_no_layer": -1.198}, "r2SCAN": {"vacuum_step_hafnia_less_silica_eV": -0.28, "slab_gap_eV": 3.29, "highest_filled_state_shares": {"O": 0.95, "Si": 0.04, "Hf": 0.0, "La": 0.0, "Na": 0.01}, "lowest_empty_state_shares": {"O": 0.58, "Si": 0.39, "Hf": 0.0, "La": 0.01, "Na": 0.02}, "threshold_shift_V": -1.447, "largest_force_left_eV_per_angstrom": 0.343, "dopants": {"La": {"effective_coordination_number": 4.93, "oxygen_bond_angstrom": 2.397, "share_of_its_oxygens_on_Si": 0.44, "share_of_its_oxygens_on_Hf": 0.56}, "Na": {"effective_coordination_number": 4.03, "oxygen_bond_angstrom": 2.371, "share_of_its_oxygens_on_Si": 0.73, "share_of_its_oxygens_on_Hf": 0.27}}, "Si_O_Si_bridges": 40, "oxygens_on_one_Si": 15, "O_O_bonds": 0}, "structure_from_the_learned_potentials": {"cell_angstrom": [10.5, 10.5, 30.0], "elements": "O O O Si O Si Si Si Si O O O Si O O Si O O Si O Si O O Si O Si O Si O Si O O O O O Si O O Si O Si O O O O O O Si O O O O O O O Si O Si Si Si Si O Si O O O O O Si O O O O Hf O Hf Hf O O O O O O O O O Hf Hf O O O Hf O Hf O O O O Hf O Hf O O O Hf O Hf Hf O O O O Hf Hf Hf O Hf Hf O Hf O O O Hf Hf Hf O O O Hf O Hf O O O O O O O O Hf O O O O La O La O O La O La Na O Na O Na La Na Na O O O La Na O O", "tags": "101001111001011111000011000010001111110101010010000100011110101101010100221221221222211121211122222122112111212212211112111122121221112121111222111111111111111111111111", "positions_angstrom": [[3.464, 5.37, 9.929], [8.64, 5.703, 7.554], [1.912, 9.71, 9.104], [5.654, 4.928, 6.744], [6.681, 10.021, 8.853], [6.11, 1.024, 9.162], [7.315, 7.068, 16.175], [4.338, 4.856, 11.247], [1.861, 5.766, 9.889], [6.353, 4.644, 8.19], [8.553, 8.902, 7.436], [2.003, 6.484, 19.125], [1.719, 0.686, 8.535], [9.681, 0.379, 14.471], [10.38, 6.381, 13.803], [9.503, 10.339, 12.973], [4.697, 0.837, 9.897], [2.884, 0.087, 11.64], [2.967, 1.622, 5.966], [2.766, 3.223, 5.655], [8.082, 9.222, 8.933], [2.188, 3.916, 8.024], [8.811, 8.756, 10.17], [1.539, 1.018, 11.55], [8.873, 7.211, 5.407], [7.969, 4.474, 8.401], [9.904, 9.843, 5.395], [2.728, 4.519, 6.608], [10.453, 3.46, 15.149], [0.227, 0.651, 5.936], [0.451, 7.987, 6.776], [4.494, 1.259, 5.472], [7.539, 3.491, 12.158], [9.672, 2.576, 11.074], [8.198, 4.749, 9.976], [2.72, 8.354, 9.386], [1.514, 1.539, 9.912], [3.564, 7.78, 13.841], [8.563, 2.838, 6.013], [1.693, 2.254, 12.541], [8.208, 5.837, 5.983], [7.229, 1.801, 10.049], [2.876, 1.287, 7.56], [8.21, 0.818, 12.399], [8.455, 3.114, 7.626], [5.592, 3.574, 5.879], [4.48, 3.302, 11.325], [9.53, 8.482, 6.222], [0.432, 0.506, 7.551], [6.58, 5.996, 5.936], [1.726, 0.815, 5.274], [1.902, 7.375, 10.391], [4.114, 5.325, 6.87], [0.811, 6.047, 8.562], [7.326, 1.817, 5.597], [9.029, 7.118, 13.447], [5.454, 9.948, 12.02], [4.298, 10.147, 10.977], [3.78, 6.183, 13.867], [1.43, 6.865, 7.31], [8.189, 2.125, 11.366], [1.761, 5.754, 6.159], [7.397, 4.992, 11.441], [0.904, 4.963, 10.871], [8.563, 4.352, 5.327], [3.397, 5.443, 12.469], [5.712, 1.647, 7.711], [4.121, 8.787, 10.056], [5.797, 2.002, 6.14], [9.107, 8.701, 12.927], [2.737, 7.598, 7.941], [9.898, 2.016, 5.632], [8.267, 3.036, 22.913], [9.741, 10.035, 24.298], [8.087, 1.288, 16.998], [9.743, 3.035, 24.298], [1.904, 8.285, 23.194], [4.501, 8.058, 20.281], [0.537, 4.783, 24.665], [3.017, 6.535, 22.91], [6.962, 4.782, 21.065], [5.738, 6.537, 22.716], [8.596, 1.286, 24.726], [3.345, 4.785, 24.724], [8.265, 6.538, 22.914], [5.383, 5.915, 14.082], [5.702, 3.166, 20.585], [2.792, 8.399, 19.232], [0.536, 8.286, 24.668], [6.93, 6.71, 19.048], [5.737, 10.035, 22.717], [5.642, 9.886, 20.614], [5.922, 10.319, 15.041], [0.381, 6.502, 20.526], [0.49, 3.034, 22.71], [5.785, 1.285, 24.673], [3.019, 3.035, 22.909], [8.596, 8.287, 24.726], [4.491, 3.034, 24.3], [4.16, 4.892, 17.707], [7.154, 1.286, 23.202], [3.344, 1.286, 24.723], [6.958, 8.329, 21.082], [9.721, 6.713, 18.821], [7.156, 4.786, 23.2], [9.59, 2.703, 18.68], [5.809, 6.522, 20.639], [0.155, 10.051, 20.61], [0.488, 10.034, 22.711], [2.279, 1.2, 17.098], [0.488, 6.536, 22.711], [8.597, 4.788, 24.725], [8.376, 8.243, 19.155], [7.152, 8.287, 23.203], [1.906, 4.784, 23.194], [1.574, 3.162, 18.935], [2.993, 4.606, 19.297], [2.62, 1.276, 19.019], [4.01, 2.667, 19.658], [4.488, 10.035, 24.301], [1.672, 8.288, 21.065], [6.87, 2.92, 19.017], [8.132, 8.085, 17.088], [5.14, 4.958, 15.983], [1.905, 1.286, 23.194], [9.741, 6.536, 24.297], [1.711, 4.737, 21.066], [5.785, 4.785, 24.67], [9.733, 4.76, 20.563], [4.488, 6.534, 24.3], [5.74, 3.034, 22.716], [8.158, 1.255, 19.081], [6.819, 9.924, 18.995], [3.162, 5.382, 15.134], [3.343, 8.285, 24.722], [5.771, 7.572, 16.075], [0.536, 1.286, 24.665], [6.589, 1.237, 20.981], [1.502, 9.974, 19.094], [9.487, 1.313, 20.783], [0.227, 3.014, 20.528], [3.016, 10.036, 22.91], [8.265, 10.036, 22.914], [5.784, 8.285, 24.675], [4.129, 10.394, 19.359], [7.22, 1.655, 14.987], [9.658, 8.251, 20.797], [0.178, 3.965, 12.878], [7.906, 7.23, 14.618], [5.506, 3.17, 15.331], [5.315, 9.602, 17.133], [4.502, 4.995, 20.559], [8.311, 4.781, 18.654], [3.583, 2.875, 9.347], [1.61, 1.304, 20.955], [2.278, 8.729, 15.391], [8.307, 6.14, 12.22], [0.982, 5.44, 15.794], [0.082, 1.726, 16.493], [3.839, 2.749, 13.423], [0.309, 3.426, 9.228], [7.181, 5.464, 16.482], [0.276, 0.047, 11.962], [3.333, 8.543, 17.35], [5.817, 8.438, 13.652], [10.062, 7.042, 10.611], [9.372, 10.049, 18.942], [5.888, 5.53, 11.237]]}, "structure_after_r2SCAN": {"cell_angstrom": [10.5, 10.5, 30.0], "elements": "O O O Si O Si Si Si Si O O O Si O O Si O O Si O Si O O Si O Si O Si O Si O O O O O Si O O Si O Si O O O O O O Si O O O O O O O Si O Si Si Si Si O Si O O O O O Si O O O O Hf O Hf Hf O O O O O O O O O Hf Hf O O O Hf O Hf O O O O Hf O Hf O O O Hf O Hf Hf O O O O Hf Hf Hf O Hf Hf O Hf O O O Hf Hf Hf O O O Hf O Hf O O O O O O O O Hf O O O O La O La O O La O La Na O Na O Na La Na Na O O O La Na O O", "tags": "101001111001011111000011000010001111110101010010000100011110101101010100221221221222211121211122222122112111212212211112111122121221112121111222111111111111111111111111", "positions_angstrom": [[3.506, 5.384, 9.805], [8.64, 5.703, 7.554], [1.939, 9.711, 9.082], [5.654, 4.928, 6.744], [6.681, 10.021, 8.853], [6.148, 1.036, 9.16], [7.219, 6.722, 15.928], [4.344, 4.914, 11.167], [1.898, 5.773, 9.877], [6.353, 4.644, 8.19], [8.553, 8.902, 7.436], [1.933, 5.828, 18.835], [1.719, 0.686, 8.535], [9.771, 0.281, 14.333], [10.376, 6.409, 13.686], [9.51, 10.26, 12.845], [4.728, 0.86, 9.891], [2.891, 0.05, 11.57], [2.967, 1.622, 5.966], [2.766, 3.223, 5.655], [8.082, 9.222, 8.933], [2.188, 3.916, 8.024], [8.795, 8.695, 10.156], [1.523, 0.959, 11.517], [8.873, 7.211, 5.407], [7.969, 4.474, 8.401], [9.904, 9.843, 5.395], [2.728, 4.519, 6.608], [10.552, 3.355, 15.282], [0.227, 0.651, 5.936], [0.451, 7.987, 6.776], [4.494, 1.259, 5.472], [7.465, 3.445, 12.092], [9.741, 2.62, 11.188], [8.235, 4.701, 9.952], [2.736, 8.354, 9.379], [1.506, 1.534, 9.906], [3.46, 7.717, 13.952], [8.563, 2.838, 6.013], [1.731, 2.116, 12.585], [8.208, 5.837, 5.983], [7.314, 1.8, 10.001], [2.876, 1.287, 7.56], [8.232, 0.774, 12.315], [8.455, 3.114, 7.626], [5.592, 3.574, 5.879], [4.426, 3.359, 11.305], [9.53, 8.482, 6.222], [0.432, 0.506, 7.551], [6.58, 5.996, 5.936], [1.726, 0.815, 5.274], [1.923, 7.378, 10.376], [4.114, 5.325, 6.87], [0.811, 6.047, 8.562], [7.326, 1.817, 5.597], [8.994, 7.056, 13.303], [5.46, 9.974, 11.994], [4.325, 10.139, 10.929], [3.606, 6.123, 13.794], [1.43, 6.865, 7.31], [8.254, 2.144, 11.352], [1.761, 5.754, 6.159], [7.407, 4.944, 11.39], [0.981, 4.938, 10.863], [8.563, 4.352, 5.327], [3.381, 5.685, 12.247], [5.712, 1.647, 7.711], [4.155, 8.779, 10.011], [5.797, 2.002, 6.14], [9.012, 8.667, 12.871], [2.737, 7.598, 7.941], [9.898, 2.016, 5.632], [8.203, 2.39, 22.626], [9.676, 9.389, 24.011], [8.154, 0.853, 16.728], [9.678, 2.389, 24.011], [1.839, 7.639, 22.908], [4.464, 7.405, 20.016], [0.472, 4.137, 24.378], [2.952, 5.889, 22.623], [6.903, 4.137, 20.775], [5.673, 5.891, 22.429], [8.531, 0.641, 24.439], [3.28, 4.139, 24.437], [8.201, 5.892, 22.627], [5.188, 5.772, 14.056], [5.656, 2.535, 20.296], [2.737, 7.765, 19.008], [0.472, 7.64, 24.381], [6.898, 6.083, 18.763], [5.672, 9.39, 22.43], [5.625, 9.235, 20.299], [5.84, 10.154, 14.818], [0.32, 5.86, 20.251], [0.426, 2.389, 22.423], [5.72, 0.639, 24.386], [2.954, 2.39, 22.622], [8.532, 7.642, 24.44], [4.426, 2.388, 24.013], [3.832, 4.276, 17.31], [7.09, 0.641, 22.915], [3.279, 0.64, 24.436], [6.925, 7.704, 20.78], [9.714, 6.054, 18.55], [7.091, 4.14, 22.913], [9.518, 2.136, 18.459], [5.778, 5.893, 20.356], [0.053, 9.424, 20.34], [0.423, 9.388, 22.424], [2.481, 0.434, 16.857], [0.424, 5.89, 22.424], [8.533, 4.142, 24.438], [8.33, 7.615, 18.846], [7.088, 7.641, 22.916], [1.841, 4.138, 22.908], [1.488, 2.467, 18.605], [2.907, 3.931, 19.03], [2.539, 0.629, 18.826], [3.938, 2.025, 19.396], [4.423, 9.389, 24.014], [1.604, 7.629, 20.795], [6.775, 2.313, 18.692], [8.37, 7.355, 16.832], [4.918, 4.492, 15.667], [1.84, 0.64, 22.907], [9.677, 5.89, 24.01], [1.646, 4.07, 20.767], [5.721, 4.139, 24.383], [9.652, 4.135, 20.288], [4.424, 5.888, 24.013], [5.676, 2.389, 22.429], [8.086, 0.648, 18.769], [6.671, 9.336, 18.597], [2.874, 5.053, 14.77], [3.279, 7.639, 24.435], [5.868, 7.598, 15.933], [0.472, 0.64, 24.378], [6.54, 0.602, 20.676], [1.398, 9.34, 18.838], [9.4, 0.697, 20.507], [0.127, 2.391, 20.264], [2.951, 9.39, 22.624], [8.2, 9.39, 22.627], [5.72, 7.639, 24.388], [3.994, 9.736, 19.207], [7.222, 1.358, 14.769], [9.596, 7.604, 20.499], [0.595, 4.087, 13.095], [7.762, 6.954, 14.358], [5.36, 2.778, 14.958], [4.859, 9.461, 16.817], [4.479, 4.37, 20.168], [8.258, 4.194, 18.31], [3.588, 2.879, 9.33], [1.522, 0.675, 20.704], [1.89, 8.598, 15.412], [8.341, 6.116, 12.048], [1.247, 5.313, 16.502], [0.182, 1.456, 16.333], [4.018, 2.135, 13.117], [0.308, 3.423, 9.323], [6.868, 5.125, 16.175], [0.267, -0.05, 11.815], [3.181, 7.914, 17.122], [5.739, 8.263, 13.511], [9.972, 6.865, 10.442], [9.257, 9.436, 18.697], [5.913, 5.534, 11.167]]}, "run_times": ["melt and quench of 2 cells with the learned potential PET-MAD, 64 runs (168 atoms): 3,001 to 10,819 s each on 4 vCPUs (AMD EPYC, Intel Xeon).", "r²SCAN relaxation, 126 runs (168 atoms): 140 to 1,086 s each on 16 vCPUs (AMD EPYC, Intel Xeon).", "HSE06 single point, 4 runs (168 atoms): 629 to 934 s each on 16 vCPUs (AMD EPYC, Intel Xeon)."]}